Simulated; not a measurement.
{"formula": "NiPt2Se6", "space_group": "C2/m", "property": "Seebeck coefficient against doping and temperature", "of": {"carriers": "holes"}, "method": {"name": "Boltzmann equation at a constant relaxation time, on HSE06's bands with spin–orbit coupling, as our own script fitted them to its levels and r²SCAN's", "program": "The DFT code and BoltzTraP2 26.3.1", "known_error": "In our tests on five undoped semimetals at 300 K, it had the wrong sign in two, and missed the measured coefficients by 8 to 79 μV/K, while it gave another, Fe₂VAl, a false gap of about 1 eV. In later tests with the DFT code on ScAs and WSi₂, whose bands overlap by over 1 eV, it had the right signs, and missed their small coefficients by up to 7 μV/K. In our tests on 16 doped crystals with gaps under 1 eV in r²SCAN, it missed 66 measured coefficients by 20 μV/K in the median, and nine in ten by under 70."}, "notes": ["BoltzTraP2 interpolated the bands from 584 k-points that symmetry leaves distinct, and misses further points near the edges by about 1 meV.", "Each mass is that of one parabolic band with as many holes and the same conductivity or Seebeck coefficient. Those are of the holes alone, and count the undoped crystal's own among them.", "The values without an axis are for grains of all orientations side by side. In so low a symmetry the axes are the conductivity's principal ones, which are found anew at each doping and temperature.", "While one sign of carrier conducts, the coefficient depends on how the relaxation time changes with energy, and not on its length. The second set of values has scattering in proportion to the density of states, which in doped crystals missed measurements by more, nearly always falling short, and sometimes had the wrong sign.", "Doping only moves the Fermi level in the static crystal's bands, which is crude at 10²¹ per cm³. Phonon drag and polarons are left out, and whether the crystal can be so doped or so heated isn't calculated."], "caution": "Some of these results are doubtful; see the notes after them.", "values": {"net_doping_per_cm3": [1e+18, 1e+19, 1e+20, 1e+21], "seebeck_coefficient_microvolt_per_K": {"300 K": [-102, 197, 133, 21], "600 K": [-112, -80, 117, 44], "900 K": [-88, -79, 13, 68]}, "seebeck_coefficient_with_scattering_by_density_of_states_microvolt_per_K": {"300 K": [-112, 123, 121, 15], "600 K": [14, 35, 127, 26], "900 K": [50, 55, 93, 36]}, "seebeck_coefficient_by_axis_microvolt_per_K": {"best conducting": {"300 K": [52, 242, 117, 14], "600 K": [4, 32, 135, 30], "900 K": [6, 14, 77, 48]}, "second": {"300 K": [-224, 140, 165, 29], "600 K": [-174, -143, 121, 57], "900 K": [-120, -110, -1, 83]}, "third": {"300 K": [-278, 70, 156, 20], "600 K": [-220, -198, 52, 50], "900 K": [-187, -181, -102, 88]}}, "conductivity_over_relaxation_time_1e18_per_ohm_m_s": {"300 K": [0.37, 0.51, 4.1, 32], "600 K": [3.4, 3.3, 4.7, 32], "900 K": [8.3, 8.2, 8.3, 31]}, "conductivity_over_relaxation_time_by_axis_1e18_per_ohm_m_s": {"best conducting": {"300 K": [0.55, 1.0, 7.9, 43], "600 K": [4.3, 4.3, 7.9, 42], "900 K": [9.6, 9.7, 11, 40]}, "second": {"300 K": [0.29, 0.29, 2.5, 41], "600 K": [3.3, 3.1, 3.9, 41], "900 K": [8.8, 8.7, 8.3, 40]}, "third": {"300 K": [0.28, 0.23, 1.8, 11], "600 K": [2.7, 2.5, 2.5, 12], "900 K": [6.4, 6.2, 5.2, 13]}}, "undoped_seebeck_coefficient_microvolt_per_K": {"300 K": -147, "600 K": -115, "900 K": -89}, "undoped_seebeck_coefficient_with_scattering_by_density_of_states_microvolt_per_K": {"300 K": -131, "600 K": 12, "900 K": 50}, "undoped_seebeck_coefficient_by_axis_microvolt_per_K": {"best conducting": {"300 K": 4, "600 K": 1, "900 K": 5}, "second": {"300 K": -258, "600 K": -177, "900 K": -121}, "third": {"300 K": -302, "600 K": -222, "900 K": -187}}, "undoped_conductivity_over_relaxation_time_1e18_per_ohm_m_s": {"300 K": 0.39, "600 K": 3.4, "900 K": 8.3}, "undoped_conductivity_over_relaxation_time_by_axis_1e18_per_ohm_m_s": {"best conducting": {"300 K": 0.55, "600 K": 4.2, "900 K": 9.6}, "second": {"300 K": 0.32, "600 K": 3.3, "900 K": 8.8}, "third": {"300 K": 0.31, "600 K": 2.7, "900 K": 6.4}}, "undoped_carriers_of_each_sign_per_cm3": {"300 K": 3.2e+18, "600 K": 3.3e+19, "900 K": 9.3e+19}, "fermi_level_below_the_valence_band_top_eV": {"300 K": [-0.07, -0.04, 0.04, 0.34], "600 K": [-0.06, -0.05, 0.02, 0.33], "900 K": [-0.04, -0.03, 0.01, 0.32]}, "conductivity_mass_in_electron_masses": {"300 K": [0.7, 0.7, 0.69, 0.88], "600 K": [0.71, 0.71, 0.72, 0.89], "900 K": [0.75, 0.75, 0.76, 0.91]}, "seebeck_mass_in_electron_masses": {"300 K": [1.3, 1.3, 1.1, 0.71], "600 K": [1.0, 1.0, 0.97, 0.74], "900 K": [0.91, 0.91, 0.89, 0.79]}, "highest_power_factor_over_relaxation_time_1e10_W_per_m_K2_s": {"300 K": 7.3, "600 K": 12, "900 K": 16}, "doping_at_that_power_factor_per_cm3": {"300 K": 8e+19, "600 K": 3e+20, "900 K": 6e+20}, "seebeck_coefficient_at_that_power_factor_microvolt_per_K": {"300 K": 154, "600 K": 111, "900 K": 88}, "gap_of_these_bands_eV": 0.11}, "structure": {"cell": {"a": 11.581, "b": 3.628, "c": 10.14, "beta": 113.79}, "sites": [["Ni", "2a", 0, 0, 0], ["Pt", "4i", 0.3363, 0, 0.6705], ["Se", "4i", 0.0031, 0, 0.237], ["Se", "4i", 0.3259, 0, 0.4181], ["Se", "4i", 0.3514, 0, 0.923]], "relaxed_in": "r²SCAN+rVV10", "starting_structure": "a calculated one from the Alexandria database"}, "ground_state": {"method": "r²SCAN+rVV10", "program": "dft", "energy_above_hull_meV_per_atom": 30, "magnetic_order": "none"}, "notes_on_the_results": {"notes": ["The bands are r²SCAN's, corrected by a fit to HSE06's own levels at 39 k-points. Near the edges the fit misses a point that is left out of it by about 8 meV, on average.", "The bands have a gap of 0.11 eV, against an overlap of 0.08 eV in r²SCAN with spin–orbit coupling. A narrow gap or an overlap can change much with the method, and these results with it.", "Within 0.3 eV of their top, the valence bands have maxima at Γ (one valley).", "If the real crystal has a gap, even HSE06 may leave it too narrow or closed, since the structure was relaxed without one, which can move the bonds that set it.", "The undoped crystal's own electrons and holes change the coefficient by 10 μV/K or more up to 10¹⁹ per cm³ at 300 K, up to 10²⁰ at 600 K and up to 10²⁰ at 900 K, and the second set's often at heavier doping and lower temperature too. Those values, of which some even have their sign reversed, hang on the gap, and on giving electrons and holes the same relaxation time.", "The undoped values hang on the gap, and the coefficient above all on the assumption that electrons and holes have the same relaxation time. At 600 and 900 K the two sets disagree even in its sign, so the bands alone don't settle it.", "The highest power factor is sought among the dopings of 10¹⁷ to 10²¹ per cm³ that give the coefficient the carriers' own sign, and leave the Fermi level within 0.5 eV of the gap. At 900 K its coefficient is under 100 μV/K in size, so the carriers' own conduction of heat would leave a poor thermoelectric.", "The remaining notes are on the crystal's structure and ground state.", "The ground state's bands, in r²SCAN+rVV10, touch or overlap only slightly, and that functional can close a real gap.", "Spin–orbit coupling takes the ground state's density of states at the Fermi level from 0.11 to 0.14 per eV per atom."]}, "run_times": {"this_property": ["r²SCAN single point (9 atoms, 54 k-points): 10 s on 4 vCPUs (Intel Xeon).", "r²SCAN single point (9 atoms, 540 k-points): 14 s on 16 vCPUs (AMD EPYC).", "r²SCAN single point with band energies, 3 runs (9 atoms, 288 k-points): from 6 s (bands at 38 k-points) to 33 s (bands at 316 k-points) on 16 vCPUs, summing to 55 s.", "r²SCAN+SOC single point with band energies, 10 runs (9 atoms, 288 k-points): from 19 s (bands at 27 k-points) to 95 s (bands at 96 k-points) on 16 vCPUs, summing to 9.4 min.", "Gaussian-process model of a hybrid's correction to the bands, 3 runs: 2 s each on 4 vCPUs (AMD EPYC), summing to 6 s.", "HSE06+SOC single point with band energies, 3 runs (9 atoms, 25 k-points, light settings): from 1.8 min (bands at 12 k-points) to 3.1 min (bands at 9 k-points) on 16 vCPUs (Intel Xeon), summing to 7.0 min.", "BoltzTraP2, band interpolation and Boltzmann transport (9 atoms, 8 bands, 584 irreducible k-points): 7 s on 4 vCPUs (AMD EPYC).", "BoltzTraP2, band interpolation and search for valleys (9 atoms, 8 bands, 584 irreducible k-points): 5 s on 4 vCPUs (AMD EPYC).", "Together these used 4.7 vCPU-hours."]}}